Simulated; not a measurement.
{"formula": "ZnAl2Te4", "space_group": "I-4", "property": "band gap under pressure", "method": {"name": "r²SCAN+rVV10, from cells of slightly less and more volume with the shape and atoms relaxed, at 0 K", "program": "dft", "known_error": "In our tests of r²SCAN on nine mostly stiff crystals without moments, the gap's dE/d ln V was on average 1.0 eV from the measured one and its dE/dP 7 meV per GPa, though a soft crystal's error per GPa can be many times that."}, "notes": ["The slopes leave out spin–orbit coupling, which can change them.", "The remaining notes are on the crystal's structure and ground state.", "The gap in r²SCAN+rVV10 is typically 20 to 30% too narrow, by our tests.", "With spin–orbit coupling a gap in r²SCAN+rVV10 is usually too narrow, so it needn't be nearer the real one than the gap without."], "caution": "Some of these results are doubtful; see the notes after them.", "structure": {"cell": {"a": 5.999, "c": 11.831}, "sites": [["Zn", "2a", 0, 0, 0], ["Al", "2b", 0, 0, 0.5], ["Al", "2c", 0, 0.5, 0.25], ["Te", "8g", 0.2349, 0.2618, 0.6327]], "relaxed_in": "r²SCAN+rVV10", "starting_structure": "a calculated one from the Materials Project"}, "values": {"gap_slope_with_pressure_meV_per_GPa": -82.5, "gap_slope_with_log_volume_eV": 3.07, "least_direct_gap_slope_with_log_volume_eV": null, "hydrostatic_bulk_modulus_GPa": 37.2}, "ground_state": {"method": "r²SCAN+rVV10", "program": "dft", "energy_above_hull_meV_per_atom": 0, "band_gap_eV": 2.05, "band_gap_with_spin_orbit_eV": 1.78, "magnetic_order": "none"}, "notes_on_the_results": {"notes": ["With 2% less and more volume (steps of 0.02 in ln V), and the shape and atoms relaxed, the pressure changes by +0.78 and −0.71 GPa, which is a bulk modulus of 37.2 GPa. Each 1% of volume changes a by 0.35% and c by 0.30%.", "The r²SCAN+rVV10 gap changes by −62 meV when squeezed and by +61 meV when stretched, so dE/d ln V is 3.07 eV and dE/dP is −82.5 meV per GPa.", "The least direct gap changes by +16 meV when squeezed and by −33 meV when stretched. Those make no single slope. The squeezed side alone gives a dE/d ln V of −0.82 eV and the stretched side −1.64, and neither counts as a result."]}, "run_times": {"this_property": ["r²SCAN+rVV10 relaxation in a fixed cell, 7 runs (7 atoms, 200 k-points): from 14 s (1 step) to 40 s (4 steps) on 16 vCPUs (AMD EPYC), summing to 3.0 min.", "r²SCAN+rVV10 single point with band energies, 3 runs (7 atoms, 4×4×4 k-mesh, bands at 44 k-points): 26 to 27 s each on 4 vCPUs (AMD EPYC), summing to 79 s.", "Together these used 54 vCPU-minutes."]}}